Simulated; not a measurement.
{"formula": "Ca2CrN3", "space_group": "P-1", "property": "lattice thermal conductivity", "of": {"temperature_K": 300}, "method": {"name": "the phonons' Boltzmann equation with three-phonon, four-phonon and isotope scattering, and wave-like tunnelling between branches, on forces from r²SCAN", "program": "The DFT code, phono3py 4.13 and FourPhonon 1.3, with our own scripts for the force constants", "known_error": "In our test of r²SCAN near 300 K on 44 crystals that are bonded in three dimensions, it lay typically 13% above single crystals' measured values and 50% above polycrystals', and one in ten was off by a factor of 2."}, "notes": ["The conductivity is a mean over directions, for the perfect lattice as it is at 0 K, whether or not that survives to this temperature.", "The force constants were fitted to the forces in 142 randomly displaced supercells, with Born charges found by perturbation theory with r²SCAN.", "The strongest bonds set the cubic forces' share, which says little of a loosely held atom.", "The carriers' medians are weighted by the heat that each mode carries, and that of the free path needn't be the product of the other two. These medians follow whichever modes still carry the heat, so more scattering can raise them.", "Branches are counted from the lowest at each wavevector.", "The phonons' mesh has 729 wavevectors, and a listed mode's share of the heat is that of all its equivalent wavevectors together. The modes nearest Γ also stand for the longer waves that the mesh misses, so their shares, and those of the lowest frequencies, depend on the mesh.", "Tunnelling between branches is in the conductivity, and is left out of the shares of the heat and of the medians.", "The grains' walls are taken to scatter every phonon. The values by axis within one grain have the bulk crystal's tunnelling.", "An element's sites are numbered in the order in which the structure lists them.", "Wavevectors q are in the reciprocal axes of the conventional cell."], "structure": {"cell": {"a": 5.528, "b": 5.698, "c": 6.299, "alpha": 72.66, "beta": 67.87, "gamma": 63.8}, "sites": [["Ca", "2i", 0.0882, 0.186, 0.1749], ["Ca", "2i", 0.3435, 0.5523, 0.3011], ["Cr", "2i", 0.3546, 0.0592, 0.6885], ["N", "2i", 0.1083, 0.3659, 0.7455], ["N", "2i", 0.3094, 0.9001, 0.4921], ["N", "2i", 0.406, 0.8289, 0.9248]], "relaxed_in": "r²SCAN", "starting_structure": "a measured one from the Crystallography Open Database"}, "values": {"conductivity_W_per_m_K": 5.9, "conductivity_by_axis_W_per_m_K": {"a": 4.2, "b": 6.1, "c": 6.5}, "principal_conductivities_W_per_m_K": [4.1, 6.4, 7.1], "isotopically_pure_conductivity_W_per_m_K": 5.9, "conductivity_in_100_nm_grains_W_per_m_K": 4.4, "conductivity_by_axis_within_one_100_nm_grain_W_per_m_K": {"a": 3.1, "b": 4.5, "c": 4.9}, "frequency_below_which_heat_is_carried_in_100_nm_grains_cm-1": {"50%": 102, "90%": 263}, "percent_of_heat_by_the_lowest_three_branches_in_100_nm_grains": 66, "lattice_thermal_diffusivity_mm2_per_s": 2.6, "isochoric_heat_capacity_MJ_per_m3_K": 2.31, "heat_carriers": {"median_free_path_nm": 24, "median_speed_km_per_s": 3.8, "median_lifetime_ps": 5.4, "percent_of_heat_capacity_that_carries_half_the_heat": 1.0}, "frequency_below_which_heat_is_carried_cm-1": {"50%": 87, "90%": 232}, "percent_of_heat_by_frequency_cm-1": {"0 to 50": 18, "50 to 100": 42, "100 to 150": 18, "150 to 200": 8, "200 to 250": 5, "250 to 300": 3, "300 to 350": 1, "over 350": 4}, "percent_of_heat_by_branch": {"1": 20, "2": 26, "3": 27, "4": 4, "5": 2, "6": 2, "7 to 36": 18}, "modes_that_carry_the_most_heat": [{"branch": 3, "at": "q = (0, 1/9, 0)", "equivalent_wavevectors": 2, "frequency_cm-1": 59, "speed_km_per_s": 7.8, "lifetime_ps": 18, "percent_of_heat": 2.5}, {"branch": 3, "at": "q = (0, 0, 1/9)", "equivalent_wavevectors": 2, "frequency_cm-1": 51, "speed_km_per_s": 7.9, "lifetime_ps": 18, "percent_of_heat": 2.2}, {"branch": 3, "at": "q = (1/9, 0, 0)", "equivalent_wavevectors": 2, "frequency_cm-1": 53, "speed_km_per_s": 6.7, "lifetime_ps": 19, "percent_of_heat": 2.0}, {"branch": 3, "at": "q = (1/9, 0, 1/9)", "equivalent_wavevectors": 2, "frequency_cm-1": 59, "speed_km_per_s": 6.8, "lifetime_ps": 17, "percent_of_heat": 1.7}, {"branch": 3, "at": "q = (1/9, 1/9, 0)", "equivalent_wavevectors": 2, "frequency_cm-1": 58, "speed_km_per_s": 7.0, "lifetime_ps": 16, "percent_of_heat": 1.7}, {"branch": 1, "at": "q = (0, 1/9, 0)", "equivalent_wavevectors": 2, "frequency_cm-1": 28, "speed_km_per_s": 3.9, "lifetime_ps": 39, "percent_of_heat": 1.4}, {"branch": 1, "at": "q = (1/9, 0, 0)", "equivalent_wavevectors": 2, "frequency_cm-1": 28, "speed_km_per_s": 3.8, "lifetime_ps": 38, "percent_of_heat": 1.3}, {"branch": 2, "at": "q = (0, 0, 1/9)", "equivalent_wavevectors": 2, "frequency_cm-1": 29, "speed_km_per_s": 4.5, "lifetime_ps": 30, "percent_of_heat": 1.3}], "heat_capacity_weighted_anharmonic_linewidth_percent_of_frequency": 1.8, "cubic_forces_at_classical_thermal_displacements_percent_of_harmonic": 14, "four_phonon_percent_of_heat_carrying_phonons_scattering": 6, "tunnelling_percent_of_conductivity": 6}, "ground_state": {"method": "r²SCAN", "program": "dft", "energy_above_hull_meV_per_atom": 0, "magnetic_order": "none"}, "notes_on_the_results": {"notes": ["The direction of the lowest principal value lies 6° from a.", "The conductivity would be 7% higher without four-phonon scattering, and unchanged in the relaxation-time approximation.", "Our own correction for the longest sound waves, which phono3py's mesh samples poorly, gives 13% of the conductivity.", "Tunnelling isn't calculated again for the mean values without four-phonon scattering, with one isotope of each element and in grains, but is held at 0.36 W/(m K).", "By the fitted force constants, the lowest optical mode at Γ is 136 cm⁻¹, with 72% of its kinetic energy on Ca (44% on Ca2 and 27% on Ca1) and 25% on N (11% on N1); and the lowest mode of the waves that double the cell, at q = (1/2, 0, 1/2), is 66 cm⁻¹, with 56% of its kinetic energy on Ca (51% on Ca2) and 43% on N (22% on N1 and 13% on N2).", "A separate calculation of its harmonic spectrum, by frozen waves, found no imaginary mode at its own wavevectors.", "The remaining notes are on the crystal's structure and ground state.", "At its size, the gap in r²SCAN is typically 20 to 40% too narrow, by our tests, and can be under half the real one."]}, "run_times": {"this_property": ["Drawing of randomly displaced supercells: 2 s on 4 vCPUs (AMD EPYC).", "r²SCAN single point, 118 runs: from 9 s (48 atoms, 9 k-points) to 35 s (60 atoms, 3×3×3 k-mesh) on 16 vCPUs (AMD EPYC), summing to 26 min.", "r²SCAN single point, 28 runs (36 atoms): from 13 s (9 k-points) to 25 s (12 k-points) on 4 vCPUs (AMD EPYC), summing to 9.2 min.", "r²SCAN DFPT permittivity and Born charges with their ground state (12 atoms, 168 k-points, further k-points of its own for the field's response): 26 s on 16 vCPUs (AMD EPYC).", "phono3py and FourPhonon, phonon Boltzmann transport with three-phonon scattering and randomly sampled four-phonon processes, after a fit of force constants to given forces (12 atoms, 729 three-phonon q-points): 12 min on 16 vCPUs (Intel Xeon).", "Together these used 11 vCPU-hours."]}}